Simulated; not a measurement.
{"formula": "YMg4Ir", "space_group": "Pmma", "property": "Mössbauer parameters", "of": {"nucleus": "193Ir"}, "method": {"name": "r²SCAN", "program": "dft", "known_error": "These runs use's own PAW data, which differ from the ground state's."}, "notes": ["Spin–orbit coupling is left out, which can move the gradients at and beside Ir. In our tests it moved some heavy elements' by next to nothing, and Bi's in Bi₂Se₃ by over half."], "structure": {"cell": {"a": 8.459, "b": 4.286, "c": 7.319}, "sites": [["Y", "2e", 0.25, 0, 0.4092], ["Mg", "2a", 0, 0, 0], ["Mg", "2f", 0.25, 0.5, 0.0404], ["Mg", "4j", 0.0677, 0.5, 0.6964], ["Ir", "2e", 0.25, 0, 0.7844]], "relaxed_in": "r²SCAN", "starting_structure": "a guess, made by putting other elements into a known structure and scaling its cell"}, "values": {"sites": {"Ir": {"isomer_shift_mm_per_s": 1.45, "quadrupole_splitting_mm_per_s": -1.69, "Vzz_1e21_V_per_m2": -10.6, "asymmetry": 0.47, "Vzz_axis": "along a"}}}, "ground_state": {"method": "r²SCAN", "program": "dft", "energy_above_hull_meV_per_atom": 42, "magnetic_order": "none"}, "notes_on_the_results": {"notes": ["The parameters are for atoms at rest. Velocities are for the γ ray of 73 keV. The splitting has the sign of eQVzz, for the ground level's tabulated quadrupole moment Q of +751 mb (Stone, IAEA, INDC(NDS)-0833, 2021).", "By Löwdin's projections in the DFT code, Ir's d orbitals hold 8.69 electrons, and dxy + dx²−y² − (dxz + dyz)/2 − dz² is −0.04, with z along the axis of Vzz. These counts move charge from anions to cations, so they compare only between sites with like neighbours, and to about 0.03 electron. A positive imbalance makes Vzz more positive, but uneven p orbitals, which aren't counted, often outweigh it.", "The isomer shift is against Ir metal, from the density at the nucleus by a straight line that is fitted to the measured shifts of 7 sites. So few sites make the known error itself unsure, and five of them are complex ions, which we calculated in salts of our own choice."]}, "run_times": {"this_property": ["r²SCAN single point with electric field gradients (12 atoms, 720 k-points): 2.2 min on 4 vCPUs (Intel Xeon).", "r²SCAN single point with electric field gradients on a coarser k-mesh as a check (12 atoms, 320 k-points): 55 s on 4 vCPUs (Intel Xeon).", "r²SCAN single point (12 atoms, 320 k-points): 28 s on 4 vCPUs (AMD EPYC).", "Together these used 15 vCPU-minutes."]}}